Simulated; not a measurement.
{"formula": "Ta6RhIr", "space_group": "Pm-3", "property": "Mössbauer parameters", "of": {"nucleus": "193Ir"}, "method": {"name": "r²SCAN", "program": "dft", "known_error": "In our tests its isomer shifts missed 7 measured ones by 0.12 mm/s on average, of a range of 2.5, but none was in an alloy."}, "notes": ["The parameters are for atoms at rest. They are calculated with harder PAW data than usual. Velocities are for the γ ray of 73 keV.", "The isomer shift is against Ir metal, from the density at the nucleus by a straight line that is fitted to the measured shifts of 7 sites. So few sites make the known error itself unsure, and five of them are complex ions, which we calculated in salts of our own choice.", "The values leave out spin–orbit coupling."], "structure": {"cell": {"a": 5.139}, "sites": [["Ta", "6f", 0.2503, 0, 0.5], ["Rh", "1a", 0, 0, 0], ["Ir", "1b", 0.5, 0.5, 0.5]], "relaxed_in": "r²SCAN", "starting_structure": "a calculated one from the Open Quantum Materials Database"}, "values": {"sites": {"Ir": {"isomer_shift_mm_per_s": 1.42, "quadrupole_splitting_mm_per_s": 0}}}, "ground_state": {"method": "r²SCAN", "program": "dft", "energy_above_hull_meV_per_atom": 1, "magnetic_order": "none"}, "notes_on_the_results": {"notes": ["By Löwdin's projections, Ir's d orbitals hold 7.80 electrons. These counts move charge from anions to cations, so they compare only between sites with like neighbours, and to about 0.03 electron."]}, "run_times": {"this_property": ["r²SCAN single point with electric field gradients (8 atoms, 2,916 k-points, 800 eV cutoff): 35 s on 16 vCPUs (AMD EPYC).", "r²SCAN single point with electric field gradients (8 atoms, 1,372 k-points, 800 eV cutoff): 71 s on 4 vCPUs (AMD EPYC).", "r²SCAN single point (8 atoms, 686 k-points): 14 s on 4 vCPUs (AMD EPYC).", "Together these used 15 vCPU-minutes."]}}